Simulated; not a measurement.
{"formula": "UAu2In", "space_group": "Fm-3m", "property": "magnetic ground state among collinear orders", "method": {"name": "r²SCAN", "program": "dft", "known_error": "On compounds of Ce, Yb and the actinides in our tests, it told rightly whether a magnet has a net moment or is an antiferromagnet in 29 of 41, and gave moments to 30 of 43 that have no magnetic order."}, "notes": ["The moments are spins alone, and a site's is that within a sphere whose radius is about 0.4 of its atom's shortest bond.", "The values with spin–orbit coupling rest on a further run, with no atom moved and the spins started along c. All the others leave it out.", "A partly filled 5f shell has several states in r²SCAN, and a calculation can end in one that is up to 0.1 eV per atom above the lowest, with another gap and another ranking of the magnetic orders. In our tests, r²SCAN's volumes for metals with moments on uranium ran from 4% too small to 7% too large.", "The moments on uranium are the spins alone, without the orbital moment, which opposes the spin and is usually as large or larger. The real moments on uranium, and their order, may be quite different, and in many such metals they vanish.", "The fillings of the 5f orbitals in these states weren't compared, so some of the difference between them may not be a coupling of the spins.", "DFT can miss strong correlation in the 5f bands of uranium, so the real states at the Fermi level may be quite different.", "r²SCAN can give a metal moments that are too large, or that the real one lacks, and can choose the wrong order."], "caution": "Some of these results are doubtful; see the notes after them.", "values": {"magnetic_order": "antiferromagnetic", "kind_of_order_is_decided_in_this_method": true, "net_moment_μB_per_formula_unit": 0.0, "site_moments_μB": {"U": [2.48, -2.48]}, "with_spin_orbit": {"sizes_of_spin_moments_μB": {"U": 2.29}}, "without_it_on_the_same_k_points": {"sizes_of_spin_moments_μB": {"U": 2.47}}, "list_of_orders_from_another_structure_or_filling": [{"order": "the ground state's order (spins opposed in 2/3 of the U–U pairs at 4.98 Å and none at 7.04 Å)", "energy_meV_per_magnetic_atom": -319}, {"order": "spins opposed in half of the U–U pairs at 4.98 Å and all at 7.04 Å", "energy_meV_per_magnetic_atom": -266}, {"order": "spins opposed in 2/3 of the U–U pairs at 4.98 Å and 1/3 at 7.04 Å", "energy_meV_per_magnetic_atom": -132}, {"order": "parallel spins", "energy_meV_per_magnetic_atom": 0}]}, "structure": {"cell": {"a": 7.054}, "sites": [["U", "4a", 0, 0, 0], ["Au", "8c", 0.25, 0.25, 0.25], ["In", "4b", 0.5, 0.5, 0.5]], "relaxed_in": "r²SCAN", "starting_structure": "a measured one from the Crystallography Open Database"}, "ground_state": {"method": "r²SCAN", "program": "dft", "energy_above_hull_meV_per_atom": 0}, "notes_on_the_results": {"notes": ["By their coarse meshes of k-points, the list's energies can be several meV off.", "Spins are opposed in 2/3 of the U–U pairs at 4.99 Å and in none at 7.05 Å. The spins form alternating (100) layers, 3.5 Å apart.", "This is the lowest state found from five collinear starts. The list's distances and energies, per U, are from rougher runs with fewer k-points, on the structure to which parallel spins first relaxed. With the two compared states relaxed and with the full k-points, this state lies 60 meV per U below parallel spins. The list leaves out the state without moments, which lies at +859.", "Parallel spins gain 263 meV per U by a distortion that changes the crystal's symmetry, to which an opposed order led, and the comparison allows for that. Much of that gain may come from another filling of the f orbitals, and not from the atoms' moves.", "In its magnetic order, a distortion strains the crystal by up to 1.8%, which is averaged out in the structure that is given.", "The list is from before parallel spins gained 263 meV per U, so its differences hold much of that gain, and aren't couplings of the spins.", "Spin–orbit coupling takes the ground state's density of states at the Fermi level from 0.58 to 0.69 per eV per atom."]}}